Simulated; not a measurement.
{"formula": "La2O3", "space_group": "Ia-3", "property": "a dopant's or impurity's charge states, levels and formation energy", "of": {"defect": "Si on O's site"}, "series": ["Guests on O's site in La2O3 (Ia-3)", "Si on O's site in different crystals"], "results": {"r²SCAN": {"method": {"name": "r²SCAN supercell at one k-point, searched from several starting structures in PBEsol, corrected for its size, and set against HSE06's band edges, with the energies of the states that are stable or nearly so from a larger supercell of 160 atoms", "program": "VASP 6.6.1 for the supercells and the alignment of the band edges, and our DFT code for the host's permittivities, gap in HSE06 and competing phases, with our own scripts for the search, the relaxations and the size correction", "known_error": "As it's run here, against 16 measured levels of s and p elements on a site (12 in Si or Ge), this method was 0.09 eV off on average, or 7% of the gap (34% at worst), where guessing mid-gap is 31% off. That passed our mark. It gave no value for 2 more. The tests of the method as it's run here weren't blind: the calculation, and our rules for which values count, were refined after results on those cases had been seen, though nothing was fitted to them. Formation energies were checked only for 8 interstitial 3d metals in Si, and were 0.43 eV (16%) from measured ones on average, and mostly too low.", "formation_energies": "They are VASP's, all lowered by 0.25 eV, which is our DFT code's difference from it on single points at a charge of +5, each with its own elements. That is because VASP's PAW files here are lighter. At a charge of 0 the shifted energy still lies about 0.11 eV below our DFT code's."}, "values": {"host_band_gap_in_HSE06_eV": 4.92, "stable_charges": null, "transition_levels": [{"charges": "+6/+5", "above_valence_band_eV": 2.39, "below_conduction_band_eV": 2.54}, {"charges": "+5/+4", "above_valence_band_eV": 2.91, "below_conduction_band_eV": 2.02}, {"charges": "+4/+3", "above_valence_band_eV": 3.16, "below_conduction_band_eV": 1.76}, {"charges": "+3/+2", "above_valence_band_eV": null, "below_conduction_band_eV": null}, {"charges": "+2/0", "above_valence_band_eV": null, "below_conduction_band_eV": null}, {"charges": "0/-2", "above_valence_band_eV": 4.28, "below_conduction_band_eV": 0.64}], "formation_energy_with_fermi_level_at_valence_band_top_eV": {"+6": -16.07, "+5": -13.68, "+4": -10.77, "+3": -7.61, "+2": null, "+1": -0.44, "0": 2.65, "-1": 7.08, "-2": 11.21}, "formation_energy_with_fermi_level_in_mid_gap_eV": -1.37, "growth_for_these_energies": {"favours_the_defect": "most", "chemical_potentials_from_elements_at_0_K_eV": {"Si": -0.56, "O": -5.41}, "in_equilibrium_with": ["solid La₃Si₅ (structure by analogy)", "solid La₃Si₄ from Alexandria"]}, "unpaired_electrons": {"+6": 0, "+5": 1, "+4": 0, "+3": 1, "+2": 0, "0": 0, "-2": 0}, "capture_of_a_carrier": {"charge_before": 6, "captures": "electron", "zero_phonon_line_eV": 2.54, "relaxation_energy_eV": 0.78, "mean_phonon_energy_meV": 44, "huang_rhys_factor": 17.7, "classical_barrier_to_nonradiative_capture_eV": 0.99, "emission_peak_if_radiative_eV": 1.75, "emission_width_at_300_K_eV": 0.53}}, "bader_charges": {"method": "Bader's partition of r²SCAN's density in our DFT code, on VASP's structures and spins, in units of e. They are usually much smaller than formal charges.", "by_the_cell's_charge": {"+6": {"guest": 3.28, "atom_that_it_replaces": -1.4, "nearest_neighbours": [{"element": "O", "count": 4, "mean_charge": -1.59, "in_the_perfect_crystal": -1.4}]}, "+5": {"guest": 3.28, "atom_that_it_replaces": -1.4, "nearest_neighbours": [{"element": "O", "count": 4, "mean_charge": -1.6, "in_the_perfect_crystal": -1.4}]}, "+4": {"guest": 1.88, "atom_that_it_replaces": -1.4, "nearest_neighbours": [{"element": "O", "count": 3, "mean_charge": -1.57, "in_the_perfect_crystal": -1.4}]}, "+3": {"guest": 1.86, "atom_that_it_replaces": -1.4, "nearest_neighbours": [{"element": "O", "count": 3, "mean_charge": -1.58, "in_the_perfect_crystal": -1.4}]}, "0": {"guest": -0.66, "atom_that_it_replaces": -1.4, "nearest_neighbours": [{"element": "O", "count": 1, "mean_charge": -1.54, "in_the_perfect_crystal": -1.4}]}, "−2": {"guest": -1.69, "atom_that_it_replaces": -1.4, "nearest_neighbours": [{"element": "La", "count": 3, "mean_charge": 1.85, "in_the_perfect_crystal": 2.1}, {"element": "O", "count": 3, "mean_charge": -1.38, "in_the_perfect_crystal": -1.4}]}}}, "second_code": {"method": "Our DFT code repeated the stable states in r²SCAN as single points on VASP's structures and spins, with its own PAW files and its own energies of the elements. It then searched each for a lower electronic state, with the spin free and the atoms held. The structures, the band edges, any change in a larger supercell and any hydrogen-like estimate are taken from the first calculation, so those aren't checked.", "levels_above_valence_band": {"(+6/+5)": {"VASP_eV": 2.39, "dft_eV": 2.4, "difference_as_percent_of_the_gap": 0.3}, "(+5/+4)": {"VASP_eV": 2.91, "dft_eV": 2.97, "difference_as_percent_of_the_gap": 1.2}, "(+4/+3)": {"VASP_eV": 3.16, "dft_eV": 3.17, "difference_as_percent_of_the_gap": 0.1}, "(0/−2)": {"VASP_eV": 4.28, "dft_eV": 4.27, "difference_as_percent_of_the_gap": -0.2}}, "formation_energy_from_the_elements_in_mid_gap": {"VASP_eV": 3.74, "dft_eV": 3.49, "difference_as_percent": -6.7}, "search_by_charge": {"+6": "It found no state more than 0.05 eV lower.", "+5": "It found no state more than 0.05 eV lower.", "+4": "It found no state more than 0.05 eV lower.", "+3": "It found no state more than 0.05 eV lower.", "0": "It found no state more than 0.05 eV lower.", "−2": "It found no state more than 0.05 eV lower."}}, "g0w0": {"method": "Our DFT code ran G₀W₀ from r²SCAN, without spin–orbit coupling, on the host's own cell, with a k-mesh of 2×2×2, and on the defect's closed shells, with the supercell's 80 sites and one k-point. A closed shell's quasiparticle gives the level with the atoms held, and our own code corrects that for the cell's size, taking its charge as a point. VASP's energy of the relaxation that follows is added where an electron leaves, and subtracted where one arrives. A level that takes several electrons at once is the mean of its steps. These levels weren't converged in the cell's size or checked against measurements, and a d or f level can depend strongly on the functional from which G₀W₀ starts.", "host's_gap_eV": 5.26, "levels": {"(+6/+5)": {"r²SCAN's_level_as_percent_of_HSE06's_gap": 49, "G₀W₀'s_level_above_its_valence_band_eV": 2.63, "as_percent_of_its_gap": 50, "steps": [{"from_charge": 6, "to_charge": 5, "G₀W₀'s_level_with_the_atoms_held_eV": 3.56, "r²SCAN's_relaxation_energy_in_the_first_supercell_eV": 0.71, "change_in_a_larger_supercell_eV": -0.23}]}, "(+5/+4)": {"r²SCAN's_level_as_percent_of_HSE06's_gap": 59, "G₀W₀'s_level_above_its_valence_band_eV": 2.97, "as_percent_of_its_gap": 56, "steps": [{"from_charge": 4, "to_charge": 5, "G₀W₀'s_level_with_the_atoms_held_eV": 0.48, "r²SCAN's_relaxation_energy_in_the_first_supercell_eV": 2.67, "change_in_a_larger_supercell_eV": -0.19}]}, "(+4/+3)": {"r²SCAN's_level_as_percent_of_HSE06's_gap": 64, "G₀W₀'s_level_above_its_valence_band_eV": 3.42, "as_percent_of_its_gap": 65, "steps": [{"from_charge": 4, "to_charge": 3, "G₀W₀'s_level_with_the_atoms_held_eV": 4.15, "r²SCAN's_relaxation_energy_in_the_first_supercell_eV": 0.69, "change_in_a_larger_supercell_eV": -0.03}]}, "(0/−2)": {"r²SCAN's_level_as_percent_of_HSE06's_gap": 87, "G₀W₀'s_level_above_its_valence_band_eV": 4.57, "as_percent_of_its_gap": 87, "steps": [{"from_charge": 0, "to_charge": -1, "G₀W₀'s_level_with_the_atoms_held_eV": 5.32, "r²SCAN's_relaxation_energy_in_the_first_supercell_eV": 0.55, "change_in_a_larger_supercell_eV": 0.01}, {"from_charge": -2, "to_charge": -1, "G₀W₀'s_level_with_the_atoms_held_eV": 3.58, "r²SCAN's_relaxation_energy_in_the_first_supercell_eV": 0.76, "change_in_a_larger_supercell_eV": 0.03}]}}}}, "HSE06": {"method": {"name": "HSE06 supercell at one k-point, with the atoms relaxed from where r²SCAN left them after a search in PBEsol, and corrected for its size, with r²SCAN's changes of energy in a larger supercell of 160 atoms", "program": "Our DFT code, after the semilocal runs in VASP 6.6.1, with our own scripts for the search, the relaxations and the size correction", "known_error": "As it's run here, against 18 measured levels of s and p elements on a site (13 in Si or Ge), this method was 0.08 eV off on average, or 9% of the gap (36% at worst), and mostly too high, where guessing mid-gap is 32% off. That passed our mark. The tests of the method as it's run here weren't blind: the calculation, and our rules for which values count, were refined after results on those cases had been seen, though nothing was fitted to them."}, "values": {"host_band_gap_eV": 4.94, "stable_charges": null, "transition_levels": [{"charges": "+6/+5", "above_valence_band_eV": 2.45, "below_conduction_band_eV": 2.49}, {"charges": "+5/+4", "above_valence_band_eV": 3.08, "below_conduction_band_eV": 1.86}, {"charges": "+4/+3", "above_valence_band_eV": 3.25, "below_conduction_band_eV": 1.69}, {"charges": "+3/0", "above_valence_band_eV": null, "below_conduction_band_eV": null}, {"charges": "0/-2", "above_valence_band_eV": 4.38, "below_conduction_band_eV": 0.57}], "capture_of_a_carrier": {"charge_before": 6, "captures": "electron", "zero_phonon_line_eV": 2.49, "relaxation_energy_eV": 0.86, "mean_phonon_energy_meV": 45, "huang_rhys_factor": 19.3, "classical_barrier_to_nonradiative_capture_eV": 0.77, "emission_peak_if_radiative_eV": 1.63, "emission_width_at_300_K_eV": 0.55}}}, "DD-RSH-CAM": {"method": {"name": "DD-RSH-CAM supercell at one k-point, with the atoms relaxed from where r²SCAN left them after a search in PBEsol, and corrected for its size, with r²SCAN's changes of energy in a larger supercell of 160 atoms", "program": "Our DFT code, after the semilocal runs in VASP 6.6.1, with our own scripts for the search, the relaxations and the size correction", "known_error": "As it's run here, against 16 measured levels of s and p elements on a site (13 in Si or Ge), this method was 0.10 eV off on average, or 10% of the gap (42% at worst), and mostly too high, where guessing mid-gap is 31% off. That passed our mark. It gave no value for 2 more. The tests of the method as it's run here weren't blind: the calculation, and our rules for which values count, were refined after results on those cases had been seen, though nothing was fitted to them."}, "values": {"host_band_gap_eV": 6.22, "stable_charges": null, "transition_levels": [{"charges": "+6/+5", "above_valence_band_eV": 3.26, "below_conduction_band_eV": 2.96}, {"charges": "+5/+3", "above_valence_band_eV": 4.26, "below_conduction_band_eV": 1.95}, {"charges": "+3/0", "above_valence_band_eV": null, "below_conduction_band_eV": null}, {"charges": "0/-2", "above_valence_band_eV": 5.32, "below_conduction_band_eV": 0.89}], "capture_of_a_carrier": {"charge_before": 5, "captures": "hole", "zero_phonon_line_eV": 3.26, "relaxation_energy_eV": 0.72, "mean_phonon_energy_meV": 50, "huang_rhys_factor": 14.4, "classical_barrier_to_nonradiative_capture_eV": 2.23, "emission_peak_if_radiative_eV": 2.54, "emission_width_at_300_K_eV": 0.52}}}}, "agreement": "This defect has no settled list of stable charges in r²SCAN, HSE06 or DD-RSH-CAM, so the functionals aren't compared on those, or on whether it has donor or acceptor levels. Of the levels that can be compared, (+6/+5) differs most: r²SCAN, HSE06 and DD-RSH-CAM put it 49%, 50% and 52% of the way up their gaps, and differ by 3% of the gap. Levels that aren't settled in r²SCAN, HSE06 and DD-RSH-CAM are left out of this comparison, and may differ more. These results aren't independent: the hybrids start from r²SCAN's structures and spins, or from each other's, and try no other charge, and r²SCAN takes HSE06's band edges.", "formation_energy_from_the_elements_in_mid_gap": {"about": "The guest comes from its element at 0 K, and any atom that it replaces returns to its own, so no compound limits their chemical potentials. The Fermi level is in the middle of HSE06's gap, and each method has its own lowest charge there. The elements have r²SCAN's structures and magnetic orders in each method, but for weak moments and moves worth under 0.05 eV, and any change that r²SCAN found in a larger supercell is added in each. Unless it's noted otherwise, the r²SCAN and rev-vdW-DF2 values are VASP's, shifted by our DFT code's difference from it on single points in r²SCAN. The HSE06 value comes from the same code and supercells as its levels, with no dispersion forces. The rev-vdW-DF2 value comes from single points in VASP on r²SCAN's structures and spins, at each charge within 0.5 eV of the lowest in r²SCAN. HSE06's and rev-vdW-DF2's formation energies haven't been checked against measurements. The shift of VASP's values is 0.25 eV downwards.", "r²SCAN": {"program": "VASP, shifted towards our DFT code", "charge": 5, "energy_eV": 3.49}, "HSE06": {"no_value": "It isn't settled in this method."}, "rev-vdW-DF2": {"program": "VASP, shifted towards our DFT code", "charge": 5, "energy_eV": 4.6}, "agreement": {"on_the_sign": "they agree", "spread_eV": 1.11, "spread_as_percent_of_the_mean_size": 27}}, "explaining_quantities": {"about": "These are for the first supercell, and the charges that came out stable, except those whose energy is only an estimate. Each functional relaxes from the last one's structure, and stops once it's predicted to gain under 8 meV more (16 in r²SCAN, after its first step), so distances may be a few hundredths of an Å off its own minimum, or still the last one's. One k-point can split bonds that should be equal, by as much as 6% for a soft centre in a narrow gap, and so a splitting of that size doesn't show a real distortion. A guest's move off its site may be false too. Orbitals are Kohn–Sham ones at the supercell's one k-point, which misses the band edges, and count from that functional's own valence-band top with no correction for the cell's charge, so they aren't transition levels. The nearest atoms needn't all be bonded.", "host_band_edges_on_r²SCAN's_structure_with_the_mean_potentials_aligned": {"r²SCAN": {"valence_band_top_eV": 0.0, "conduction_band_bottom_eV": 3.9}, "HSE06": {"valence_band_top_eV": -0.68, "conduction_band_bottom_eV": 4.25}}, "host_static_permittivity_in_r²SCAN_principal_values": [17.3, 17.3, 17.3], "r²SCAN": {"moments_and_shares": "within VASP's atomic spheres", "nearest_atoms_of_the_replaced_atom_Å": {"La": [2.42, 2.42, 2.45, 2.5]}, "by_charge": {"+6": {"is_settled": false, "nearest_atoms_Å": {"O": [1.63, 1.64, 1.65, 1.65]}, "guest_off_its_site_Å": 2.54, "largest_move_of_a_host_atom_Å": 2.64, "the_cell's_moment_μB": 0, "highest_filled_orbital": {"eV": -0.09, "percent_on_the_guest": 0}, "lowest_empty_orbital": {"eV": 3.24, "percent_on_the_guest": 0}}, "+5": {"is_settled": false, "nearest_atoms_Å": {"O": [1.64, 1.64, 1.64, 1.65]}, "guest_off_its_site_Å": 2.59, "largest_move_of_a_host_atom_Å": 2.79, "the_cell's_moment_μB": 1, "moment_on_the_guest_μB": 0.0, "highest_filled_orbital": {"eV": 2.55, "percent_on_the_guest": 0}, "lowest_empty_orbital": {"eV": 3.55, "percent_on_the_guest": 1}}, "+4": {"is_settled": false, "nearest_atoms_Å": {"O": [1.69, 1.69, 1.7, 2.99]}, "guest_off_its_site_Å": 2.56, "largest_move_of_a_host_atom_Å": 1.01, "the_cell's_moment_μB": 0, "highest_filled_orbital": {"eV": 1.05, "percent_on_the_guest": 28}, "lowest_empty_orbital": {"eV": 3.48, "percent_on_the_guest": 3}}, "+3": {"is_settled": false, "nearest_atoms_Å": {"O": [1.69, 1.7, 1.71, 3.01]}, "guest_off_its_site_Å": 2.63, "largest_move_of_a_host_atom_Å": 0.97, "the_cell's_moment_μB": 1, "moment_on_the_guest_μB": 0.01, "highest_filled_orbital": {"eV": 2.85, "percent_on_the_guest": 4}, "lowest_empty_orbital": {"eV": 3.84, "percent_on_the_guest": 1}}, "0": {"is_settled": false, "nearest_atoms_Å": {"O": [1.82], "La": [2.76, 2.99, 3.01]}, "guest_off_its_site_Å": 1.72, "largest_move_of_a_host_atom_Å": 0.47, "the_cell's_moment_μB": 0, "highest_filled_orbital": {"eV": 2.25, "percent_on_the_guest": 33}, "lowest_empty_orbital": {"eV": 3.92, "percent_on_the_guest": 5}}, "-2": {"is_settled": false, "nearest_atoms_Å": {"La": [2.72, 2.74, 2.77, 3.34, 3.36], "O": [2.92, 3.28, 3.31]}, "guest_off_its_site_Å": 0.99, "largest_move_of_a_host_atom_Å": 0.42, "the_cell's_moment_μB": 0, "highest_filled_orbital": {"eV": 2.79, "percent_on_the_guest": 31}, "lowest_empty_orbital": {"eV": 4.13, "percent_on_the_guest": 1}}}}, "HSE06": {"moments_and_shares": "Hirshfeld's and Voronoi's, in our DFT code", "nearest_atoms_of_the_replaced_atom_Å": {"La": [2.42, 2.43, 2.45, 2.5]}, "by_charge": {"+6": {"is_settled": false, "nearest_atoms_Å": {"O": [1.63, 1.63, 1.64, 1.64]}, "guest_off_its_site_Å": 2.54, "largest_move_of_a_host_atom_Å": 2.65, "the_cell's_moment_μB": 0, "highest_filled_orbital": {"eV": -0.09, "percent_on_the_guest": 0}, "lowest_empty_orbital": {"eV": 4.29, "percent_on_the_guest": 1}}, "+5": {"is_settled": false, "nearest_atoms_Å": {"O": [1.63, 1.64, 1.64, 1.64]}, "guest_off_its_site_Å": 2.59, "largest_move_of_a_host_atom_Å": 2.79, "the_cell's_moment_μB": 1, "moment_on_the_guest_μB": 0.02, "highest_filled_orbital": {"eV": 3.09, "percent_on_the_guest": 1}, "lowest_empty_orbital": {"eV": 4.49, "percent_on_the_guest": 1}}, "+4": {"is_settled": false, "nearest_atoms_Å": {"O": [1.68, 1.68, 1.69, 2.98]}, "guest_off_its_site_Å": 2.56, "largest_move_of_a_host_atom_Å": 1.03, "the_cell's_moment_μB": 0, "highest_filled_orbital": {"eV": 1.38, "percent_on_the_guest": 42}, "lowest_empty_orbital": {"eV": 4.51, "percent_on_the_guest": 3}}, "+3": {"is_settled": false, "nearest_atoms_Å": {"O": [1.69, 1.69, 1.69, 3.0]}, "guest_off_its_site_Å": 2.62, "largest_move_of_a_host_atom_Å": 0.99, "the_cell's_moment_μB": 1, "moment_on_the_guest_μB": 0.02, "highest_filled_orbital": {"eV": 3.41, "percent_on_the_guest": 3}, "lowest_empty_orbital": {"eV": 4.83, "percent_on_the_guest": 1}}, "0": {"is_settled": false, "nearest_atoms_Å": {"O": [1.81], "La": [2.77, 2.99, 3.0]}, "guest_off_its_site_Å": 1.74, "largest_move_of_a_host_atom_Å": 0.46, "the_cell's_moment_μB": 0, "highest_filled_orbital": {"eV": 2.67, "percent_on_the_guest": 48}, "lowest_empty_orbital": {"eV": 4.9, "percent_on_the_guest": 17}}, "-2": {"is_settled": false, "nearest_atoms_Å": {"La": [2.72, 2.74, 2.77, 3.32, 3.38], "O": [2.89, 3.28, 3.29]}, "guest_off_its_site_Å": 1.02, "largest_move_of_a_host_atom_Å": 0.42, "the_cell's_moment_μB": 0, "highest_filled_orbital": {"eV": 3.27, "percent_on_the_guest": 45}, "lowest_empty_orbital": {"eV": 5.16, "percent_on_the_guest": 2}}}}, "DD-RSH-CAM": {"moments_and_shares": "Hirshfeld's and Voronoi's, in our DFT code", "nearest_atoms_of_the_replaced_atom_Å": {"La": [2.41, 2.43, 2.45, 2.49]}, "by_charge": {"+6": {"is_settled": false, "nearest_atoms_Å": {"O": [1.61, 1.62, 1.62, 1.62]}, "guest_off_its_site_Å": 2.55, "largest_move_of_a_host_atom_Å": 2.64, "the_cell's_moment_μB": 0, "highest_filled_orbital": {"eV": -0.09, "percent_on_the_guest": 0}, "lowest_empty_orbital": {"eV": 5.53, "percent_on_the_guest": 1}}, "+5": {"is_settled": false, "nearest_atoms_Å": {"O": [1.62, 1.62, 1.62, 1.62]}, "guest_off_its_site_Å": 2.6, "largest_move_of_a_host_atom_Å": 2.78, "the_cell's_moment_μB": 1, "moment_on_the_guest_μB": 0.02, "highest_filled_orbital": {"eV": 3.56, "percent_on_the_guest": 1}, "lowest_empty_orbital": {"eV": 5.73, "percent_on_the_guest": 1}}, "+3": {"is_settled": false, "nearest_atoms_Å": {"O": [1.66, 1.67, 1.67, 3.0]}, "guest_off_its_site_Å": 2.63, "largest_move_of_a_host_atom_Å": 1.03, "the_cell's_moment_μB": 1, "moment_on_the_guest_μB": 0.02, "highest_filled_orbital": {"eV": 3.91, "percent_on_the_guest": 3}, "lowest_empty_orbital": {"eV": 6.09, "percent_on_the_guest": 1}}, "0": {"is_settled": false, "nearest_atoms_Å": {"O": [1.79], "La": [2.77, 3.0, 3.01]}, "guest_off_its_site_Å": 1.76, "largest_move_of_a_host_atom_Å": 0.46, "the_cell's_moment_μB": 0, "highest_filled_orbital": {"eV": 3.19, "percent_on_the_guest": 49}, "lowest_empty_orbital": {"eV": 6.22, "percent_on_the_guest": 15}}, "-2": {"is_settled": false, "nearest_atoms_Å": {"La": [2.72, 2.73, 2.77, 3.3], "O": [2.89, 3.29, 3.29]}, "guest_off_its_site_Å": 1.03, "largest_move_of_a_host_atom_Å": 0.42, "the_cell's_moment_μB": 0, "highest_filled_orbital": {"eV": 3.72, "percent_on_the_guest": 46}, "lowest_empty_orbital": {"eV": 6.45, "percent_on_the_guest": 2}}}}}, "structure": {"host": {"relaxed_in": "r²SCAN", "relaxed_by": "our DFT code", "cell": {"a": 11.379}, "sites": [["La", "8a", 0, 0, 0], ["La", "24d", 0.2789, 0, 0.25], ["O", "48e", 0.102, 0.1393, 0.6285]], "starting_structure": "a calculated one from the Materials Project"}, "defect_in_r²SCAN": {"supercell_vectors_Å": [[0.0, 0.0, -11.379], [0.0, 11.379, 0.0], [11.379, 0.0, 0.0]], "the_16_nearest_atoms_from_the_guest_by_charge_Å": {"+6, not settled": [["O", -0.94, -0.9, -0.98], ["O", -0.92, 0.94, 0.98], ["O", 0.97, 0.99, -0.89], ["O", 0.96, -0.96, 0.94], ["O", 1.86, -1.67, -1.85], ["La", 3.08, -0.36, -0.43], ["La", 0.17, 3.15, 0.12], ["La", 0.18, -0.06, 3.15], ["La", -3.17, -0.07, -0.1], ["La", 0.3, -3.15, -0.44], ["La", 0.29, -0.2, -3.18], ["O", -1.33, -1.47, 3.95], ["O", -0.84, -4.18, 1.3], ["O", -1.3, 1.32, -4.08], ["O", -0.92, 4.13, -1.54], ["O", -3.92, -1.53, 1.6]], "+5, not settled": [["O", -0.93, -0.93, -0.98], ["O", -0.92, 0.93, 0.99], ["O", 0.93, 0.99, -0.92], ["O", 0.93, -0.98, 0.94], ["O", 1.97, -1.6, -1.76], ["La", -3.11, -0.04, -0.04], ["La", 3.11, -0.21, -0.25], ["La", 0.33, 3.13, 0.23], ["La", 0.32, -0.01, 3.14], ["La", 0.41, -0.17, -3.13], ["La", 0.4, -3.12, -0.4], ["O", -1.21, -1.44, 4.0], ["O", -1.19, 1.35, -4.05], ["O", -0.74, -4.16, 1.35], ["O", -0.78, 4.12, -1.46], ["O", -3.84, 1.43, -1.75]], "+4, not settled": [["O", -0.98, 0.87, 1.06], ["O", -0.99, -1.01, -0.93], ["O", 0.82, -1.08, 1.03], ["O", 2.0, -1.51, -1.63], ["O", 2.01, 1.49, 1.65], ["La", 3.02, -0.05, 0.06], ["La", 0.45, -0.19, -3.01], ["La", 0.43, 3.01, 0.43], ["La", -3.1, -0.05, 0.06], ["La", 0.41, -3.12, -0.3], ["La", 0.45, 0.08, 3.13], ["O", -0.69, 4.05, -1.35], ["O", -1.15, 1.34, -3.95], ["O", -3.84, 1.41, -1.65], ["O", -1.15, -1.44, 4.08], ["O", -3.83, -1.52, 1.77]], "+3, not settled": [["O", -0.99, 0.87, 1.06], ["O", -0.99, -1.01, -0.94], ["O", 0.84, -1.08, 1.02], ["O", 2.02, -1.45, -1.69], ["La", 3.01, 0.08, -0.04], ["O", 2.0, 1.53, 1.65], ["La", 0.49, -0.06, -3.02], ["La", 0.47, 3.02, 0.32], ["La", -3.09, -0.02, 0.01], ["La", 0.44, -3.07, -0.36], ["La", 0.48, 0.14, 3.1], ["O", -3.76, 1.46, -1.71], ["O", -1.13, 1.43, -4.01], ["O", -0.74, 4.12, -1.39], ["O", -0.7, -4.14, 1.39], ["O", -1.14, -1.4, 4.05]], "0, not settled": [["O", -1.12, 1.24, 0.72], ["La", -0.09, 0.11, 2.76], ["La", -0.19, -2.81, -0.98], ["La", 0.06, 2.87, -0.91], ["La", -2.87, 0.31, -0.91], ["La", 2.87, -0.12, -0.99], ["O", 1.42, -1.63, -2.42], ["O", -1.87, -1.42, -2.25], ["O", 1.78, 1.55, -2.25], ["La", -0.06, 0.07, -3.34], ["O", -1.5, 1.8, -2.47], ["O", -1.57, -1.67, 3.36], ["O", 1.43, 1.85, 3.35], ["O", 1.57, -1.33, 3.67], ["La", 2.48, -2.8, 2.0], ["O", -1.54, -3.98, 0.68]], "-2, not settled": [["La", -0.78, 0.71, 2.5], ["La", 2.4, 0.34, -1.27], ["La", -0.65, -2.41, -1.21], ["O", -2.01, 2.02, 0.65], ["O", 0.87, -1.23, -2.91], ["O", 1.13, 2.01, -2.37], ["La", -0.52, 3.18, -0.87], ["La", 1.82, -2.21, 1.76], ["O", -2.37, -0.94, -2.34], ["La", -3.32, 0.79, -0.9], ["La", -0.61, 0.51, -3.49], ["O", 0.91, -0.78, 3.52], ["O", 3.59, -1.15, 0.5], ["O", 0.96, -3.73, 0.11], ["O", -2.06, 2.22, -2.51], ["O", 3.55, 1.93, 0.11]]}}}, "notes": {"on all the methods": ["Charges from +6 to −2 were calculated, in a supercell of 80 atoms whose images lie 11.4 Å apart. There, at one mean-value k-point, away from Γ, VASP relaxed 185 defect structures with PBEsol, and then, with r²SCAN, the best at each charge that the defect held. A relaxation stops, often at its first step in the second functional, once it is predicted to gain under 4 meV more in the first or 8 meV in the second (16 after its first step), and that gain is counted. One that runs out of steps may have up to 50 meV left. The size correction (after Kumagai and Oba) uses a static permittivity of 17.3. Of the structures in PBEsol, 92 began from random distortions, at charges of +6, +5, +4, +3, +2, +1, 0, −1 and −2. Where PBEsol left other forms near the best there, the lowest few were relaxed in r²SCAN too. Last, 18 in PBEsol began from the best structure of a nearby charge. That stage found no clearly lower state that is counted. Since the first supercell's size can decide between close structures, one more of them, at a charge of +4, was relaxed in r²SCAN in a larger one too. No clearly lower state came of that.", "Only the nearest neighbours are listed, so longer bonds may be left out.", "Every value leaves out spin–orbit coupling, which in r²SCAN hardly changes the host's gap.", "The host was relaxed with its symmetry kept. On a coarser k-mesh that both codes took, VASP's gap with the supercell's PAW files differs from our DFT code's in HSE06 by +0.018 eV (+0.4%), and in DD-RSH-CAM by −0.001 eV (+0.0%).", "DD-RSH-CAM's share of exact exchange comes from the electronic permittivity in r²SCAN, and wasn't made self-consistent. Fitted to the screening in the random-phase approximation on r²SCAN's bands, its inverse range is 1.35 Å⁻¹.", "The search can still miss a lower structure. In 91 settled defects of a random sample, twelve further random starting structures at each charge that they held lowered the least energy at some Fermi level by over 0.1 eV in 11, in r²SCAN's first supercell. The median of those falls was 0.4 eV (17% of the gap), and the largest 1.9 eV. Counting unstable charges too, 27 of 424 states fell by over 0.1 eV. This record's values include no such further random structures.", "To scale any error here, 0.1 eV is 2% of this crystal's gap in HSE06. The tests and other runs of ours that the methods' notes cite mostly used earlier builds of the programs."], "on r²SCAN": ["Aligned by the mean electrostatic potential, HSE06's valence-band top lies 0.67 eV below r²SCAN's, and its conduction-band bottom 0.35 eV above r²SCAN's, whose gap is 3.90 eV with the supercell's settings. Unless it is said below, a deep level stays put while those edges move, so its depth changes by that edge's shift.", "With r²SCAN, VASP also relaxed the states that are stable or nearly so in a larger supercell, of 160 atoms whose images lie 16.1 Å apart, and corrected them likewise. That changed their energies by +0.60 eV at +6, +0.38 eV at +5, +0.19 eV at +4, +0.16 eV at +3, +0.02 eV at +2, −0.02 eV at +1, −0.03 eV at 0, −0.02 eV at −1 and +0.01 eV at −2. The results include those changes, while the structures are the first cell's. Any other charge takes the change of the nearest one that was repeated. Counting from the valence-band top, the first cell alone gave (+6/+5) at 2.62 eV; (+5/+4) at 3.09 eV; (+4/+3) at 3.19 eV; (+3/0) at 3.48 eV; (0/−2) at 4.26 eV. Not all of that is settled. A still larger cell might move (+6/+5), (+5/+4) and the formation energy by up to as much again, either way.", "The level (0/−2) takes more than one electron at once (negative U), and there the charge −1 lies 0.15 eV higher.", "At a charge of −2, it has 3 La at 2.72 to 2.77 Å and 3 O at 2.92 to 3.31 Å, where O had 4 La at 2.42 to 2.50 Å and 1 O at 3.09 Å (of which 1 La is now 3.36 Å away), and lies 1.0 Å off the site. At a charge of 0, it has 1 O at 1.82 Å, where O had 4 La at 2.42 to 2.50 Å (of which 4 La are now 2.76 to 4.24 Å away), and lies 1.7 Å off the site. At a charge of +3, with one unpaired electron and 52% of the atoms' spin on two La, it has 3 O at 1.70 Å, where O had 4 La at 2.42 to 2.50 Å (of which 4 La are now 3.01 to 5.28 Å away), and lies 2.6 Å off the site, and one O atom has moved 1.0 Å off its site. At a charge of +4, it has 3 O at 1.69 Å, where O had 4 La at 2.42 to 2.50 Å (of which 4 La are now 3.02 to 5.17 Å away), and lies 2.6 Å off the site, and one O atom has moved 1.0 Å towards the defect's site. At a charge of +5, with one unpaired electron and 70% of the atoms' spin on four La, it has 4 O at 1.64 Å, where O had 4 La at 2.42 to 2.50 Å (of which 4 La are now 3.13 to 5.16 Å away), and lies 2.6 Å off the site, and one O atom has moved 2.8 Å towards the defect's site.", "At a charge of +2 it or the atoms near it can rearrange, but the best such structure that was found misses being stable by 0.23 eV where it comes nearest: it has 2 O at 1.74 Å, where O had 4 La at 2.42 to 2.50 Å (of which 4 La are now 3.01 to 4.99 Å away), and lies 2.5 Å off the site.", "At a charge of +6 the defect can capture an electron from the conduction-band bottom, which frees 2.54 eV. The atoms then move, by 3.5 amu^½ Å in mass-weighted distance, and give 0.78 eV to phonons, so the emission peaks at 1.75 eV. That relaxation includes its change of +0.07 eV from the first supercell to the larger one in r²SCAN, since that cell changed the two charges' energies unequally. Of the first supercell's 0.71 eV, 0.30 eV is the correction for the cell's size, mostly for the ions' polarisation beyond it. The motion and its forces are only those within the cell. By the forces that set off that motion, the phonons' mean energy is 44 meV, and so the Huang–Rhys factor is 18. That makes the band 0.44 eV wide at half its height in the cold, and 0.53 eV at 300 K. The two states' parabolas cross 0.99 eV up, which is the classical barrier to capture without light. Any error in HSE06's gap passes into these energies. Stiff modes rule the phonons' mean energy, so the Huang–Rhys factor is a lower bound. In our tests of an earlier version of this method in GaN, emission peaks were 0.15 to 0.9 eV too low, or 4 to 26% of its gap.", "Much of the conduction-band bottom lies on La, whose 4f levels r²SCAN misplaces, so the defect's levels are less sure than usual. At a charge of +6 the correction for the cell's size is 3.5 eV. It takes the charge as a point, and hasn't been tested here at so high a charge, so what rests on that state is less sure than usual.", "The closed shell at a charge of +2 came out unstable beside a stable open one, from whose structure it may not have been started. So a lower form or spin of it may have been missed, and its energy and levels aren't settled.", "These numbers aren't settled, and are only for information. The charges that came out stable are +6, +5, +4, +3, 0 and −2. With the Fermi level at the valence-band top, the formation energy came out at −3.96 eV at a charge of +2. Counted from the valence-band top, the runs put the level (+3/0) at 3.42 eV.", "O₂ is taken as no richer than at 1000 K and 1 bar, and all else is at 0 K. With the Fermi level less than 2.74 eV above the valence-band top its energy is below zero, so it would form until it had pushed the Fermi level back.", "The size correction reaches 3.5 eV in the first supercell, so the energy at a charge of +6, +5 and +4 is less sure. Its structure at a charge of +6 isn't described here, and may differ by bonds that are broken or made. HSE06 often makes so wide a gap too narrow, by a few tenths of an eV or, in the widest, by over 2 eV, so levels may lie further from one edge or both than is given, and one just inside the true gap may be missed. The edges' error also passes into the formation energies of charged states, and of those with a shallow or localised carrier.", "The chemical potentials rest on energies at 0 K in r²SCAN, by our DFT code, of the elements, the host and any competing phases, each relaxed within its symmetry and searched for lower magnetic states in small cells. Those phases were picked from lists of known and predicted crystals by earlier calculations and learned potentials' estimates, so one may have been missed. Unmeasured cells that seem to be only the host with a little of the guest weren't counted.", "The potentials depend on a compound of which our lists have no measured structure. If it isn't really so stable, the defect would usually cost less.", "Between the charges +6 and +5 this Si's Bader charge changes by only 0.01 e, so the carriers that make that difference probably lie mostly on the host's atoms.", "Between the charges +4 and +3 this Si's Bader charge changes by only 0.02 e, so the carriers that make that difference probably lie mostly on the host's atoms.", "At a charge of +3, +4 and +5 it has moved so far that it is really an interstitial beside a vacancy."], "on HSE06": ["Our DFT code then relaxed the perfect cell and nine of the defect's structures in HSE06, on the same lattice. The perfect cell's atoms moved by up to 0.01 Å, which gained 0.01 eV, and the defect's structures were given the same moves beforehand. The valence-band top and the gap of 4.94 eV are HSE06's by our DFT code for the crystal's own cell, whose atoms were relaxed likewise, but on a k-mesh and with its symmetry kept. That widened the gap by 0.02 eV.", "The study in r²SCAN has these doubts. The closed shell at a charge of +2 came out unstable beside a stable open one, from whose structure it may not have been started. So a lower form or spin of it may have been missed, and its energy and levels aren't settled. The hybrid started only from its structures, so a level beside a charge of +2 isn't settled here either.", "At each structure's end our DFT code searched for a lower electronic state, with the net spin free. The atoms were held in that search, so it can miss a state that is lower only once they have moved. For the states that count it found none more than 0.03 eV lower.", "With r²SCAN, VASP also relaxed the states that are stable or nearly so in a larger supercell, of 160 atoms whose images lie 16.1 Å apart, and corrected them likewise. That changed their energies by +0.60 eV at +6, +0.38 eV at +5, +0.19 eV at +4, +0.16 eV at +3, +0.02 eV at +2, −0.02 eV at +1, −0.03 eV at 0, −0.02 eV at −1 and +0.01 eV at −2. HSE06 wasn't run in that cell, and its energies at those charges are given the same changes. A still larger cell might move a level by up to as much again, either way. Any other charge takes the change of the nearest one that was repeated.", "As the Fermi level rises through the gap, the defect's charge seems to go from +6 to +5, then +4, then +3, then 0, then −2. (+6/+5) lies 2.45 eV above the valence-band top and 2.49 eV below the conduction-band bottom. (+5/+4) lies 3.08 eV above the valence-band top and 1.86 eV below the conduction-band bottom. (+4/+3) lies 3.25 eV above the valence-band top and 1.69 eV below the conduction-band bottom. (+3/0) isn't settled, and came out 3.54 eV above the valence-band top and 1.41 eV below the conduction-band bottom. It takes more than one electron at once (negative U), and there the charge +2 lies 0.27 eV higher and +1 lies 0.43 eV higher. (0/−2) lies 4.38 eV above the valence-band top and 0.57 eV below the conduction-band bottom. It takes more than one electron at once (negative U), and there the charge −1 lies 0.17 eV higher.", "Counting from the valence-band top, the study from r²SCAN's energies, in HSE06's gap of 4.92 eV on r²SCAN's structure, has (+6/+5) at 2.39 eV; (+5/+4) at 2.91 eV; (+4/+3) at 3.16 eV; (+3/0) at 3.42 eV; (0/−2) at 4.28 eV. Not all of that study's levels are settled.", "At a charge of −2, it has 4 La at 2.72 to 3.32 Å and 3 O at 2.89 to 3.29 Å, where O had 4 La at 2.42 to 2.50 Å and 1 O at 3.09 Å (of which 1 La is now 3.38 Å away), and lies 1.0 Å off the site. At a charge of 0, it has 1 O at 1.81 Å, where O had 4 La at 2.42 to 2.50 Å (of which 4 La are now 2.77 to 4.26 Å away), and lies 1.7 Å off the site. At a charge of +3, with one unpaired electron and 63% of the atoms' spin on three La, it has 3 O at 1.69 Å, where O had 4 La at 2.42 to 2.50 Å (of which 4 La are now 3.00 to 5.25 Å away), and lies 2.6 Å off the site, and one O atom has moved 1.0 Å off its site. At a charge of +4, it has 3 O at 1.69 Å, where O had 4 La at 2.42 to 2.50 Å (of which 4 La are now 3.01 to 5.18 Å away), and lies 2.6 Å off the site, and one O atom has moved 1.0 Å towards the defect's site. At a charge of +5, with one unpaired electron and 73% of the atoms' spin on four La, it has 4 O at 1.64 Å, where O had 4 La at 2.42 to 2.50 Å (of which 4 La are now 3.11 to 5.19 Å away), and lies 2.6 Å off the site, and one O atom has moved 2.8 Å towards the defect's site.", "At a charge of +2 it can rearrange, but the best such structure that was found misses being stable by 0.27 eV where it comes nearest: it has 2 O at 1.73 Å, where O had 4 La at 2.42 to 2.50 Å (of which 4 La are now 3.01 to 5.03 Å away), and lies 2.5 Å off the site.", "The defect's own relaxation in HSE06 gained 0.04 eV at +6, 0.02 eV at +5, 0.03 eV at +4, 0.03 eV at +3, 0.02 eV at +2, 0.02 eV at +1, 0.02 eV at 0, 0.03 eV at −1 and 0.02 eV at −2.", "At a charge of +6 the defect can capture an electron from the conduction-band bottom, which frees 2.49 eV. The atoms then move, by 3.4 amu^½ Å in mass-weighted distance, and give 0.86 eV to phonons, so the emission peaks at 1.63 eV. That relaxation includes its change of +0.07 eV from the first supercell to the larger one in r²SCAN, since that cell changed the two charges' energies unequally. Of the first supercell's 0.79 eV, 0.33 eV is the correction for the cell's size, mostly for the ions' polarisation beyond it. The motion and its forces are only those within the cell. By the forces that set off that motion, the phonons' mean energy is 45 meV, and so the Huang–Rhys factor is 19. That makes the band 0.46 eV wide at half its height in the cold, and 0.55 eV at 300 K. The two states' parabolas cross 0.77 eV up, which is the classical barrier to capture without light. Any error in HSE06's gap passes into these energies. Stiff modes rule the phonons' mean energy, so the Huang–Rhys factor is a lower bound. This hybrid's light, as it's calculated here, wasn't checked against measurement.", "Much of the conduction-band bottom lies on La, whose 4f levels r²SCAN misplaces, so the defect's levels are less sure than usual. At a charge of +6 the correction for the cell's size is 2.9 eV. It takes the charge as a point, and hasn't been tested here at so high a charge, so what rests on that state is less sure than usual.", "The charge +4 is stable by only 0.08 eV, which is within this method's error, so it may not be stable at all. HSE06 often makes so wide a gap too narrow, by a few tenths of an eV or, in the widest, by over 2 eV, so levels may lie further from one edge or both than is given, and one just inside the true gap may be missed.", "At a charge of +3, +4 and +5 it has moved so far that it is really an interstitial beside a vacancy."], "on DD-RSH-CAM": ["Our DFT code then relaxed the perfect cell and nine of the defect's structures in DD-RSH-CAM, on the same lattice. The perfect cell's atoms moved by up to 0.01 Å, which gained 0.02 eV, and the defect's structures were given the same moves beforehand. The valence-band top and the gap of 6.22 eV are DD-RSH-CAM's by our DFT code for the crystal's own cell, whose atoms were relaxed likewise, but on a k-mesh and with its symmetry kept. That widened the gap by 0.03 eV. DD-RSH-CAM's share of exact exchange falls from 100% at short range to 25% at long range, which is the inverse of the crystal's electronic permittivity, and is half way between at 0.4 Å.", "The study in r²SCAN has these doubts. The closed shell at a charge of +2 came out unstable beside a stable open one, from whose structure it may not have been started. So a lower form or spin of it may have been missed, and its energy and levels aren't settled. The hybrid started only from its structures, so a level beside a charge of +2 isn't settled here either.", "At each structure's end our DFT code searched for a lower electronic state, with the net spin free. The atoms were held in that search, so it can miss a state that is lower only once they have moved. For the states that count it found none more than 0.03 eV lower.", "With r²SCAN, VASP also relaxed the states that are stable or nearly so in a larger supercell, of 160 atoms whose images lie 16.1 Å apart, and corrected them likewise. That changed their energies by +0.60 eV at +6, +0.38 eV at +5, +0.19 eV at +4, +0.16 eV at +3, +0.02 eV at +2, −0.02 eV at +1, −0.03 eV at 0, −0.02 eV at −1 and +0.01 eV at −2. DD-RSH-CAM wasn't run in that cell, and its energies at those charges are given the same changes. A still larger cell might move a level by up to as much again, either way. Any other charge takes the change of the nearest one that was repeated.", "As the Fermi level rises through the gap, the defect's charge seems to go from +6 to +5, then +3, then 0, then −2. (+6/+5) lies 3.26 eV above the valence-band top and 2.96 eV below the conduction-band bottom. (+5/+3) lies 4.26 eV above the valence-band top and 1.95 eV below the conduction-band bottom. It takes more than one electron at once (negative U), and there the charge +4 lies 0.14 eV higher. (+3/0) isn't settled, and came out 4.58 eV above the valence-band top and 1.64 eV below the conduction-band bottom. It takes more than one electron at once (negative U), and there the charge +2 lies 0.40 eV higher and +1 lies 0.54 eV higher. (0/−2) lies 5.32 eV above the valence-band top and 0.89 eV below the conduction-band bottom. It takes more than one electron at once (negative U), and there the charge −1 lies 0.17 eV higher.", "Counting from the valence-band top, the study from r²SCAN's energies, in HSE06's gap of 4.9 eV, has (+6/+5) at 2.39 eV; (+5/+4) at 2.91 eV; (+4/+3) at 3.16 eV; (+3/0) at 3.42 eV; (0/−2) at 4.28 eV. That puts (+6/+5) 2.54 eV, (+5/+4) 2.02 eV, (+4/+3) 1.76 eV, (+3/0) 1.50 eV and (0/−2) 0.64 eV below HSE06's conduction-band bottom. Not all of that study's levels are settled.", "At a charge of −2, it has 4 La at 2.72 to 3.30 Å and 3 O at 2.89 to 3.29 Å, where O had 4 La at 2.41 to 2.49 Å and 1 O at 3.09 Å (of which 1 La is now 3.40 Å away), and lies 1.0 Å off the site. At a charge of 0, it has 1 O at 1.79 Å, where O had 4 La at 2.41 to 2.49 Å (of which 4 La are now 2.77 to 4.29 Å away), and lies 1.8 Å off the site. At a charge of +3, with one unpaired electron and 51% of the atoms' spin on two La, it has 3 O at 1.67 Å, where O had 4 La at 2.41 to 2.49 Å (of which 4 La are now 3.01 to 5.27 Å away), and lies 2.6 Å off the site, and one O atom has moved 1.0 Å off its site. At a charge of +5, with one unpaired electron and 72% of the atoms' spin on four La, it has 4 O at 1.62 Å, where O had 4 La at 2.41 to 2.49 Å (of which 4 La are now 3.12 to 5.21 Å away), and lies 2.6 Å off the site, and one O atom has moved 2.8 Å towards the defect's site. At a charge of +6, it has 4 O at 1.62 Å, where O had 4 La at 2.41 to 2.49 Å (of which 4 La are now 3.10 to 5.17 Å away), and lies 2.5 Å off the site, and one O atom has moved 2.6 Å towards the defect's site.", "At a charge of +2 it can rearrange, but the best such structure that was found misses being stable by 0.40 eV where it comes nearest: it has 2 O at 1.71 Å, where O had 4 La at 2.41 to 2.49 Å (of which 4 La are now 3.02 to 5.06 Å away), and lies 2.5 Å off the site.", "The defect's own relaxation in DD-RSH-CAM gained 0.13 eV at +6, 0.10 eV at +5, 0.10 eV at +4, 0.10 eV at +3, 0.08 eV at +2, 0.04 eV at +1, 0.04 eV at 0, 0.03 eV at −1 and 0.03 eV at −2.", "At a charge of +5 the defect can capture a hole from the valence-band top, which frees 3.26 eV. The atoms then move, by 3.2 amu^½ Å in mass-weighted distance, and give 0.72 eV to phonons, so the emission peaks at 2.54 eV. Of that relaxation, 0.22 eV is the correction for the cell's size, mostly for the ions' polarisation beyond it. The motion and its forces are only those within the cell. By the forces that set off that motion, the phonons' mean energy is 50 meV, and so the Huang–Rhys factor is 14. That makes the band 0.45 eV wide at half its height in the cold, and 0.52 eV at 300 K. The two states' parabolas cross 2.2 eV up, which is the classical barrier to capture without light. Any error in DD-RSH-CAM's gap passes into these energies. Stiff modes rule the phonons' mean energy, so the Huang–Rhys factor is a lower bound. This hybrid's light, as it's calculated here, wasn't checked against measurement.", "Much of the conduction-band bottom lies on La, whose 4f levels r²SCAN misplaces, so the defect's levels are less sure than usual. At a charge of +6 the correction for the cell's size is 3.0 eV. It takes the charge as a point, and hasn't been tested here at so high a charge, so what rests on that state is less sure than usual.", "In our tests on oxides of Zn, Cd or main-group metals, DD-RSH-CAM's gap was usually wider than the measured one, in nine of them by 0.7 eV on average. So this gap may be too wide, and levels may lie nearer one edge or both than is given.", "At a charge of +3, +5 and +6 it has moved so far that it is really an interstitial beside a vacancy."]}, "run_times": ["HSE06 single point, with a search for lower states, in our DFT code (80 atoms): 20 s on one H100.", "HSE06 relaxation, with a search for lower states, in our DFT code (80 atoms): 20 s on one H100.", "HSE06 band edges of the host in our DFT code (40 atoms): 65 s on 16 vCPUs (Intel Xeon).", "HSE06 relaxation of the host's own cell in our DFT code (40 atoms): 213 s on 8 vCPUs (Intel Xeon).", "HSE06 band edges of the host in our DFT code (40 atoms): 107 s on 8 vCPUs (AMD EPYC).", "HSE06 relaxation, with a search for lower states, in our DFT code, 9 runs (80 atoms): 625 to 3,453 s each on 8 vCPUs (AMD EPYC, Intel Xeon).", "DD-RSH-CAM single point, with a search for lower states, in our DFT code, 2 runs (80 atoms): 327 to 868 s each on 8 vCPUs (AMD EPYC).", "DD-RSH-CAM relaxation, with a search for lower states, in our DFT code, 10 runs (80 atoms): 792 to 5,880 s each on 8 vCPUs (AMD EPYC, Intel Xeon).", "DD-RSH-CAM band edges of the host in our DFT code (40 atoms): 56 s on 16 vCPUs (AMD EPYC).", "DD-RSH-CAM relaxation of the host's own cell in our DFT code (40 atoms): 200 s on 8 vCPUs (AMD EPYC).", "DD-RSH-CAM band edges of the host in our DFT code (40 atoms): 292 s on 8 vCPUs (Intel Xeon).", "HSE06 single point, with a search for lower states, in our DFT code (80 atoms): 558 s on 8 vCPUs (AMD EPYC).", "HSE06 single point of a reference in our DFT code, 2 runs (2 atoms): 10 to 11 s each on 8 vCPUs (AMD EPYC).", "r²SCAN single point, with a search for lower states, in our DFT code, 7 runs (80 atoms): 91 to 282 s each on 8 vCPUs (AMD EPYC, Intel Xeon).", "r²SCAN single point of a reference in our DFT code, 2 runs (2 atoms): 3 to 9 s each on 8 vCPUs (AMD EPYC).", "G₀W₀ of the host in our DFT code (40 atoms): 53 s on 16 vCPUs (AMD EPYC).", "G₀W₀ of a doped supercell in our DFT code, 5 runs (80 atoms): 140 to 240 s each on 16 vCPUs (AMD EPYC, Intel Xeon)."]}